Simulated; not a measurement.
{"film": "amorphous In–Ga oxide (In:Ga = 1:2)", "defect": "two H in an oxygen vacancy", "method": "Plane-wave PAW DFT in VASP 6.6.1, with the potentials In_d, Ga_d_GW, Zn, O and H, at 450 eV, in a periodic amorphous cell of about 72 metal atoms, made self-consistent at the one k-point (¼, ¼, ¼). Each run begins with a rough one in PBEsol, which in a charged cell gives a BRMIX warning, as it starts from neutral atoms. Every run is a single point at a structure that r²SCAN relaxed in our DFT code, in a cell that a learned potential had quenched. A defect's structure is a minimum from a search about one site. It needn't be the lowest there, nor its charge the stable one. The cell has one defect for about 100 O, and a uniform background cancels any charge. Its O are matched to the perfect film's by the least movement, which also names any vacant site, and a distance from the defect is from the nearest of that site and its H. r²SCAN and LAK are meta-GGAs, and HSE06 is a screened hybrid. A shift is a core electron's binding energy, as XPS sees it, less its element's mean in the perfect cell. An initial-state shift has no hole, and is that of the depth of r²SCAN's 1s level, for the metals too. A shift with the hole comes from the cost in total energy of taking an electron from one atom's O 1s, In 3d, Ga 2p or Zn 2p shell and out of the cell, while the valence electrons relax, without spin, and the atoms and the other core electrons are held. That cost less the 1s level's depth is set against its mean over eight O, or two atoms of that metal, drawn at random from the perfect cell, and the difference is added to the initial-state shift. A defect's cell is aligned with the perfect one on the levels of the half of the atoms that lie furthest from the defect. The atoms described are any hydroxyl's O, the nearest metal to any H on metal and, where electrons are trapped, the nearby metal or pair of metals whose spheres gain most s electrons in r²SCAN. Beside an H, those must also match the metals that hold the electrons in our DFT code. If that leaves no O or no metal, the most changed one is added, which is that within 4 Å whose 1s level the defect moves most, up or down. In, Ga and Zn count as bonded to O within 2.65, 2.35 and 2.5 Å, and to H within 2.45, 2.2 and 2.25, and H to O within 1.3.", "film's_making": "The film is modelled by 8 cubic, periodic and stoichiometric cells of 180 atoms, with no surface and no hydrogen of their own. A learned potential cooled each from a melt, at 10 K/ps from 1,900 to 700 K, at no pressure. r²SCAN relaxed the cells to zero pressure, though a cube keeps a shear stress of about 1 GPa, and aged them: it put a vacancy (neutral, and +2) or a proton at each O, or a hydride beside each metal atom, relaxed, undid that and relaxed again, and kept any form that was over 0.04 eV lower with no O–O or metal–metal bond. A wider search can still find lower ones. A sputtered or ALD film isn't made so, and its structure may differ.", "known_errors": "An initial-state shift can have the wrong sign beside a defect: in our first 450 or so defects, r²SCAN's hole added 0.4 to 1.0 eV at a hydroxyl, and took 0.3 to 1.0 eV from a metal with trapped electrons, 0.2 ± 0.1 from a hydride's metal and 0.1 ± 0.2 from an O beside a vacancy. Beside a charged defect that was alone, with no free carriers, the shifts would be roughly 0.2 eV higher for each positive charge and lower for each negative one, which can be 100% of them, and that isn't added. The few drawn atoms leave the zero of the shifts with a hole unsure by about 0.04 eV, or 8% of a shift of 0.5 eV. In five defects' cells, a cutoff of 600 eV or four k-points moved r²SCAN's shifts by at most 0.01 eV, or 2% of their mean size. Between gases, such shifts were within about 5% of those of PySCF with all electrons, though each metal had only two or three gases. No larger cell was tried, and no second code has repeated a film.", "lab_check": "Against hydroxyls' measured O 1s shifts in eight crystalline hydroxides and oxyhydroxides, r²SCAN's were 14% (0.16 eV) off on average, mostly too small, which passes our bar of 25%. LAK's and HSE06's were 12% off. In amorphous InGaZnO₄, ZnGa₂O₄ and ZnAl₂O₄, seven separations of O 1s from a metal's line, less the same in that metal's own oxide, were 92% (0.23 eV) off in r²SCAN, which misses that bar, though the sources themselves scatter by 0.1 to 0.3 eV. The shifts of metal–metal bonds in GaSe and InSe had the right sign and were 33% too small, but are too few for a test. No shift at a vacancy or a hydride was checked.", "series": "XPS shifts: pairs of H in oxygen vacancies in amorphous In–Ga oxide (In:Ga = 1:2)", "cell": {"name": "cell 6, site 92", "atoms_with_no_defect": "In24 Ga48 O108", "side_Å": 13.07, "film's_density_g/cm³": 5.82}, "charge": "0", "hydrogen_is": "two H on metals", "metals_about_the_vacant_site_in_the_perfect_film": "Ga2", "atoms_within_4_Å_of_the_defect_or_described_below,_by_their_numbers_in_this_cell,_xyz_in_Å": "the vacant site: 0.28 0.90 0.11; H 179: 0.00 0.00 0.00; H 180: -0.11 2.37 0.49; Ga 32: 1.05 2.57 -0.48; Ga 36: -1.37 0.53 0.50; O 121: 2.35 1.35 -0.82; Ga 25: 2.24 -0.62 -0.64; O 146: -2.36 1.83 -0.25; O 116: 0.95 -0.88 -2.12; O 165: -0.70 2.59 2.99; In 19: -1.11 -1.58 -1.76; O 175: -2.44 -1.02 -0.24; O 88: 1.62 4.34 -0.21; O 143: 2.42 -0.38 1.24; O 174: -0.28 -2.29 1.52; O 118: -1.71 0.09 2.25; O 115: 2.24 2.46 2.09; O 176: 0.45 2.56 -2.33; O 145: -0.58 5.02 1.65; O 125: -1.34 0.48 -2.59; Ga 28: 0.01 5.38 -0.03; O 141: -1.29 4.66 -1.15; Ga 46: -1.97 3.98 2.44; Ga 33: 1.00 2.21 3.45; In 17: -1.80 2.68 -2.21; In 18: 1.23 -1.37 2.65; O 139: 2.37 -2.52 -0.50; In 4: -2.34 -1.92 1.92; In 12: 0.69 0.72 -3.47; Ga 71: 3.38 1.02 1.99; O 153: -0.19 -3.41 -1.28; O 130: -3.35 4.28 1.02; O 94: 1.11 0.36 3.81; Ga 50: -2.02 1.27 3.65; In 1: 3.00 4.43 1.71", "about_this_form": ["The film doesn't go back once this defect is undone, so its changes include a lasting rearrangement."], "atoms": [{"line": "O 1s of atom 175", "is": "the most changed O within 4 Å", "neighbours_(and_how_many_O_each_metal_has)": "Ga at 1.87 Å (4 O), Ga at 2.02 Å (3 O), In at 2.10 Å (5 O), In at 2.34 Å (6 O)", "from_the_defect_Å": 2.65, "in_the_perfect_film": "Ga at 1.82 Å (4 O), In at 2.02 Å (5 O), In at 2.19 Å (6 O)", "moved_from_there_Å": 0.1, "initial-state_shift_in_r²SCAN_eV": 0.75, "of_which_the_change_from_the_perfect_film_eV": 0.72, "shift_with_the_hole_eV": {"r²SCAN": 0.58, "LAK": 0.58, "HSE06": 0.6}}, {"line": "Ga 2p of atom 36", "is": "the nearest metal to an H on metal", "neighbours": "O at 1.80, 1.83 and 2.02 Å; H at 1.55 Å; nearest metal In at 2.99 Å", "from_the_defect_Å": 1.55, "in_the_perfect_film": "O at 1.79, 1.81, 1.82 and 1.93 Å; nearest metal Ga at 2.98 Å", "moved_from_there_Å": 0.93, "initial-state_shift_in_r²SCAN_eV": 0.14, "of_which_the_change_from_the_perfect_film_eV": 0.54, "shift_with_the_hole_eV": {"r²SCAN": -0.07, "LAK": -0.08, "HSE06": -0.09}}, {"line": "Ga 2p of atom 32", "is": "the nearest metal to an H on metal", "neighbours": "O at 1.81, 1.88 and 1.94 Å; H at 1.53 Å; nearest metal Ga at 3.04 Å", "from_the_defect_Å": 1.53, "in_the_perfect_film": "O at 1.81, 1.83, 1.86 and 1.92 Å; nearest metal Ga at 3.06 Å", "moved_from_there_Å": 0.24, "initial-state_shift_in_r²SCAN_eV": 0.21, "of_which_the_change_from_the_perfect_film_eV": 0.07, "shift_with_the_hole_eV": {"r²SCAN": 0.06, "LAK": 0.04, "HSE06": 0.04}}], "other_atoms_within_4_Å": {"columns": "the atom (and its neighbours), its distance from the defect in Å, its initial-state shift in r²SCAN, and the change in that from the perfect film, in eV", "rows": ["O 121 (Ga3) 2.31 0.08 0.27", "Ga 25 (5 O) 2.41 -0.01 0.08", "O 146 (In2Ga) 2.43 -0.17 0.17", "O 116 (In3Ga) 2.48 0.49 -0.09", "O 165 (Ga3) 2.58 -0.53 -0.68", "In 19 (5 O) 2.61 0.61 0.19", "O 88 (InGa3) 2.71 0.71 0.00", "O 143 (InGa2) 2.74 0.19 0.13", "O 174 (In3) 2.77 -0.40 0.03", "O 118 (InGa2) 2.83 -0.05 -0.06", "O 115 (InGa2) 2.84 0.51 0.04", "O 176 (In2Ga2) 2.88 0.65 0.01", "O 145 (InGa2) 2.93 -0.39 0.12", "O 125 (In3Ga) 2.96 -0.18 -0.04", "Ga 28 (4 O) 3.05 -0.13 0.03", "O 141 (InGa2) 3.05 -0.20 0.01", "Ga 46 (5 O) 3.14 -0.22 -0.15", "Ga 33 (4 O) 3.17 -0.21 -0.34", "In 17 (7 O) 3.20 -0.10 0.02", "In 18 (5 O, was 6 O) 3.23 -0.06 0.17", "O 139 (In2Ga) 3.49 -0.47 0.15", "In 4 (6 O) 3.59 -0.39 0.20", "In 12 (5 O) 3.61 0.59 -0.04", "Ga 71 (4 O) 3.62 0.46 0.11", "O 153 (In4) 3.64 0.18 0.08", "O 130 (InGa3) 3.80 0.19 0.02", "O 94 (In2Ga) 3.82 -0.25 -0.08", "Ga 50 (5 O, was 4 O) 3.85 -0.53 -0.34", "In 1 (6 O) 3.92 0.24 0.02"]}, "initial-state_shifts_in_r²SCAN_of_the_cell's_107_O": {"mean_change_from_the_perfect_film_of_the_18_within_4_Å_eV": 0.04, "greatest_eV": {"here": 0.92, "at_the_same_sites_in_the_perfect_film": 0.97}, "number_over_+0.8_eV": {"here": 1, "at_the_same_sites_in_the_perfect_film": 2}}, "mean_seconds_for_one_hole_on_16_vCPUs,_with_the_last_two_starting_from_r²SCAN's_orbitals": {"the start in PBEsol": 307, "r²SCAN": 463, "LAK": 562, "HSE06": 3143}, "run_times": ["r²SCAN ground state, with core levels and field gradients, in VASP, 2 runs (180 to 181 atoms): 512 to 742 s each on 16 vCPUs (AMD EPYC, Intel Xeon).", "single points with a core hole in r²SCAN, then LAK, then HSE06, in VASP, 3 runs (181 atoms): 3,398 to 5,335 s each on 16 vCPUs (AMD EPYC, Intel Xeon).", "LAK ground state, with core levels and field gradients, in VASP (181 atoms): 764 s on 16 vCPUs (Intel Xeon).", "HSE06 ground state, with core levels and field gradients, in VASP (181 atoms): 5,008 s on 16 vCPUs (AMD EPYC)."]}